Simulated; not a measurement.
{"formula": "Rb4Mg3MnF12", "space_group": "Im-3m", "property": "magnetic ground state among collinear orders", "method": {"name": "r²SCAN+U (U = 1.7 eV on Mn)", "program": "dft", "known_error": "On oxides and halides with a U in our tests, it told rightly whether a magnet has a net moment or is an antiferromagnet in 158 of 184, missed measured ordered moments by 0.3 μB on average, and gave an order to 10 of 11 that really have none. Its competing phases and elements may have used any of our builds. Put on one zero, their energies agreed within 0.13 meV per atom in nine of ten, but about one magnetic run in fifty ended in another state."}, "notes": ["The moments are spins alone, and a site's is that within a sphere whose radius is about 0.4 of its atom's shortest bond.", "In our tests on five chlorides and bromides, the gap in r²SCAN with a U was up to 1.5 eV too narrow. We have tested no fluoride, whose gap may be several eV too narrow."], "caution": "Some of these results are doubtful; see the notes after them.", "values": {"magnetic_order": "ferromagnetic", "kind_of_order_is_decided_in_this_method": false, "net_moment_μB_per_formula_unit": 5.0, "magnetisation_T": 0.21, "site_moments_μB": {"Mn": 4.27}}, "structure": {"cell": {"a": 8.209}, "sites": [["Rb", "8c", 0.25, 0.25, 0.25], ["Mg", "6b", 0, 0.5, 0.5], ["Mn", "2a", 0, 0, 0], ["F", "12d", 0.25, 0, 0.5], ["F", "12e", 0.2586, 0, 0]], "relaxed_in": "r²SCAN+U (U = 1.7 eV on Mn)", "starting_structure": "a calculated one from the Alexandria database"}, "ground_state": {"method": "r²SCAN+U", "program": "dft", "energy_above_hull_meV_per_atom": 2}, "notes_on_the_results": {"notes": ["The magnetic order is undecided, since the lowest states are too close to rank with confidence. One of them has opposed spins and no net moment, and the values are for another. The spins lie 7.1 Å or more apart and hardly couple, so they would be paramagnetic at all but the lowest temperatures.", "This is the lowest state found from three collinear starts. With the full k-points, and relaxed only where that promised a gain, the best other state, in which the share of Mn–Mn pairs that are opposed is half at 7.11 Å, lies within 0.1 meV per Mn of it. The gap depends on the order: in r²SCAN+U and on the same k-points, another state, with opposed spins and no net moment, has a gap that is 0.16 eV wider."]}}